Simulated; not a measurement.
{"material": "amorphous As₂₃Sb₂₁S₅₆", "family": "chalcogenide glasses", "design": {"Ge": 0, "As": 23, "Sb": 21, "Si": 0, "Ga": 0, "chalcogens": {"S": 100}}, "nominal_atomic_percent": {"As": 23, "Sb": 21, "S": 56.0}, "method": "One small cell of this glass, which a learned potential quenched from the melt. r²SCAN-D3 in the DFT code relaxed the atoms without spin, in a cell whose volume the potential had set, and HSE06 was run on the result. A gap lies between a cell's highest filled and lowest empty levels at Γ. The gap without tail states leaves about four orbitals per hundred atoms out of each band. The formation energy is from the elements' crystals, with no correction. The quench is many orders of magnitude faster than any real melt's, and the glass has no hydrogen or pores, so a deposited film may be denser or lighter. This composition may crystallise or unmix when it is really melted. In tests r²SCAN-D3 lowered the potential's resting cells by 20 to 75 meV/atom, so the potential's structures are approximate. No glass with Sb and without Ge was compared with measurements. In such selenides this potential has given Sb four Se at 2.72 Å, where measured Ge–Ga–Sb–Se glasses have three at 2.58 Å, so this network may be its artefact.", "check_against_measurements": "None of these values has been checked against measurements.", "atoms_in_the_cell": {"As": 19, "S": 45, "Sb": 17}, "shows_crystalline_order": false, "formation_energy_ev_per_atom": -0.128, "r2scan_gap_ev": 0.614, "r2scan_gap_without_tail_states_ev": 1.92, "hse06_gap_ev": 0.93, "hse06_gap_without_tail_states_ev": 2.405, "relaxation": {"converged": true, "steps": 34, "energy_change_ev": -2.115, "largest_force_left_ev_per_angstrom": 0.065}, "structure_from_the_learned_potential": {"cubic_cell_side_angstrom": 13.142, "positions_angstrom": {"As": [[7.066, 2.684, 6.345], [10.596, 0.81, 4.84], [5.492, 6.844, 8.654], [8.304, 5.598, 4.713], [5.269, 9.511, 6.651], [1.638, 3.332, 4.733], [10.157, 9.645, 8.21], [1.427, 9.932, 0.752], [10.184, 4.528, 12.511], [9.661, 1.586, 11.435], [7.312, 12.626, 8.354], [1.88, 7.126, 9.576], [1.773, 12.236, 12.926], [9.817, 7.23, 7.589], [12.752, 11.091, 2.076], [4.156, 8.711, 12.142], [1.095, 12.191, 9.539], [3.979, 12.818, 0.748], [2.113, 1.373, 9.49]], "S": [[4.09, 2.817, 12.042], [2.697, 11.51, 11.006], [6.873, 1.487, 3.002], [2.892, 1.495, 4.347], [2.796, 5.075, 9.373], [9.606, 3.661, 10.498], [4.967, 7.669, 5.352], [1.114, 1.94, 7.552], [1.863, 7.618, 7.355], [1.276, 2.305, 0.991], [9.46, 4.052, 3.492], [4.5, 9.513, 2.333], [7.515, 1.596, 12.296], [8.088, 4.658, 6.77], [8.319, 11.864, 10.215], [2.159, 11.297, 7.76], [11.042, 11.416, 0.604], [6.74, 10.485, 5.233], [5.36, 0.199, 9.279], [9.427, 12.199, 3.991], [6.782, 8.595, 8.099], [1.667, 5.814, 1.825], [6.297, 4.973, 3.831], [12.623, 6.261, 4.708], [11.627, 6.283, 8.508], [1.989, 11.118, 3.819], [5.122, 3.167, 7.356], [12.297, 9.699, 9.018], [11.329, 12.953, 6.722], [10.446, 8.88, 6.118], [4.348, 6.55, 12.782], [11.405, 3.439, 6.249], [6.841, 5.824, 10.112], [3.106, 4.969, 4.936], [12.167, 5.469, 11.94], [10.778, 2.457, 0.094], [12.521, 0.853, 3.589], [6.381, 9.089, 11.934], [9.971, 8.063, 13.097], [7.371, 11.584, 1.057], [0.271, 8.906, 12.28], [3.825, 8.413, 9.842], [8.205, 1.683, 8.203], [11.904, 9.219, 3.035], [0.62, 2.391, 10.79]], "Sb": [[0.437, 9.659, 6.913], [6.516, 12.414, 11.908], [3.699, 2.298, 1.332], [1.11, 13.045, 5.167], [11.785, 1.872, 8.077], [2.095, 4.219, 11.657], [7.454, 3.689, 2.09], [0.202, 3.937, 2.491], [1.787, 6.907, 4.069], [6.791, 6.716, 12.452], [6.071, 2.569, 9.585], [6.397, 8.653, 3.606], [12.223, 7.24, 0.559], [4.272, 11.782, 3.221], [13.123, 5.142, 6.84], [8.753, 0.276, 1.913], [9.746, 9.667, 1.793]]}}, "structure_relaxed_by_dft": {"cubic_cell_side_angstrom": 13.142, "positions_angstrom": {"As": [[7.818, 2.127, 6.032], [10.66, 0.915, 4.635], [5.41, 6.992, 8.878], [7.874, 5.604, 4.885], [5.162, 9.593, 6.763], [1.432, 3.337, 4.817], [10.021, 9.418, 8.324], [1.448, 9.879, 1.366], [10.156, 5.067, 11.919], [9.741, 1.955, 11.552], [7.974, 12.414, 8.229], [1.872, 7.18, 9.784], [1.669, 12.119, 0.169], [9.853, 7.006, 7.659], [12.606, 10.918, 2.543], [4.248, 8.692, 12.417], [0.923, 12.293, 9.868], [3.972, 12.823, 0.739], [1.98, 1.406, 9.56]], "S": [[3.971, 2.894, 12.033], [2.4, 11.346, 11.313], [7.134, 1.808, 2.601], [2.766, 1.604, 4.285], [2.691, 5.129, 9.571], [9.981, 3.723, 10.118], [5.013, 7.703, 5.41], [0.908, 1.693, 7.604], [1.921, 7.671, 7.574], [1.213, 2.394, 0.97], [9.445, 4.542, 3.585], [5.067, 9.769, 2.27], [7.495, 2.05, 11.938], [7.47, 4.307, 6.672], [8.75, 12.08, 10.343], [1.951, 11.395, 8.074], [11.292, 11.47, 0.761], [6.711, 10.617, 5.467], [5.692, 12.195, 8.535], [9.386, 12.363, 3.701], [6.687, 8.726, 8.26], [1.549, 5.922, 1.971], [6.154, 5.199, 3.442], [12.643, 6.056, 4.939], [11.782, 6.355, 8.553], [2.446, 11.21, 4.1], [5.76, 1.325, 5.752], [12.134, 9.652, 9.2], [11.18, 12.801, 6.437], [10.379, 8.717, 6.24], [4.491, 6.586, 13.078], [11.11, 3.349, 6.562], [6.894, 5.945, 10.197], [3.041, 4.88, 5.045], [12.216, 5.863, 11.721], [10.465, 3.25, 0.181], [12.596, 0.931, 3.449], [6.45, 9.151, 12.084], [9.889, 8.268, 12.914], [7.675, 11.9, 0.643], [0.421, 8.839, 12.765], [3.896, 8.427, 10.083], [8.179, 1.566, 8.255], [11.548, 8.969, 3.004], [0.387, 2.513, 10.81]], "Sb": [[0.378, 9.642, 7.228], [6.784, 12.846, 11.614], [3.646, 2.302, 1.32], [1.151, 13.08, 5.145], [11.558, 1.515, 8.113], [1.882, 4.187, 11.863], [7.732, 4.08, 1.885], [0.124, 3.953, 2.543], [1.786, 6.819, 4.263], [6.929, 6.785, 12.509], [4.824, 1.302, 8.023], [6.618, 8.731, 3.862], [12.055, 7.241, 0.722], [4.611, 12.0, 3.198], [13.044, 4.84, 7.078], [9.043, 0.534, 1.633], [9.596, 9.864, 1.603]]}}, "run_times": ["a learned potential's quench at 0.5 K/ps in LAMMPS, 4 melts to a run, 4 runs (400 atoms): 4,699 to 6,970 s each on 4 vCPUs (AMD EPYC, Intel Xeon).", "a learned potential's quench of 6 small cells in LAMMPS (82 atoms): 250 s on 4 vCPUs (AMD EPYC).", "r²SCAN-D3 relaxation, 6 runs (81 to 82 atoms): 55 to 523 s each on 16 vCPUs (AMD EPYC, Intel Xeon).", "r²SCAN-D3 single point, 6 runs (81 to 82 atoms): 8 to 21 s each on 16 vCPUs (AMD EPYC, Intel Xeon).", "HSE06 single point, 6 runs (81 to 82 atoms): 20 to 62 s each on 16 vCPUs (AMD EPYC, Intel Xeon)."]}